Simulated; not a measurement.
{"formula": "YbAl2S4", "space_group": "Cccm", "property": "effective masses", "method": {"name": "r²SCAN without spin–orbit coupling or phonons, as the bare bands' conductivity masses, averaged over each edge's carriers at 300 K", "program": "The DFT code and BoltzTraP2 26.3.1"}, "notes": ["A carrier's mass is the harmonic mean over directions.", "The distance to the next band is the least at one k-point, among the states within 0.1 eV of the edge.", "Spin–orbit coupling on its heavy atoms can change the masses markedly.", "Values are capped at 50 mₑ. A heavier mass is only rough, and the interpolation's noise can make it far too light.", "r²SCAN puts ytterbium's filled 4f states too high, so the holes here may be theirs where a real crystal's aren't.", "Coordinates of k are in the reciprocal axes of the conventional cell.", "The remaining notes are on the crystal's structure and ground state.", "r²SCAN binds trivalent Yb too weakly, by about 0.6 eV for each Yb atom beyond its usual error, and divalent YbCl₂ by 0.4, in our tests against measurement.", "r²SCAN puts ytterbium's filled 4f states too high, so the real gap may be much wider than r²SCAN's.", "With spin–orbit coupling a gap in r²SCAN is usually too narrow, so it needn't be nearer the real one than the gap without."], "caution": "Some of these results are doubtful; see the notes after them.", "structure": {"cell": {"a": 5.947, "b": 10.077, "c": 10.096}, "sites": [["Yb", "4a", 0, 0, 0.25], ["Al", "8l", 0.0013, 0.2633, 0], ["S", "8k", 0.25, 0.25, 0.1689], ["S", "8l", 0.2298, 0.918, 0]], "relaxed_in": "r²SCAN", "starting_structure": "a guess, made by putting other elements into another crystal's structure, and relaxing or resizing it with learned potentials"}, "values": {"electron_mass_mₑ": 0.67, "electron_masses_by_direction_mₑ": {"along b": 0.48, "along a": 0.51, "along c": 2.3}, "electron_density_of_states_mass_mₑ": 0.91, "effective_density_of_conduction_states_at_300_K_per_cm3": 2.2e+19, "conduction_bottom_at": "Γ", "distance_to_the_next_conduction_band_eV": 0.25, "hole_mass_mₑ": "over 50", "hole_masses_by_direction_mₑ": {"along b": "over 50", "along c": "over 50", "along a": "over 50"}, "hole_density_of_states_mass_mₑ": "over 50", "valence_top_at": "near k = (0.21, 1, 0)", "distance_to_the_next_valence_band_eV": 0.0}, "ground_state": {"method": "r²SCAN", "program": "dft", "energy_above_hull_meV_per_atom": 1, "magnetic_order": "none"}, "notes_on_the_results": {"notes": ["Holes, whose edge lies at a point near k = (0.21, 1, 0): 290 mₑ along b, 450 along c and 530 along a, with a harmonic mean of 400. Their density-of-states mass, with all bands and valleys, is 85 mₑ. At the edge's own wavevector, the next band lies 0.02 eV lower. Among the states within 0.1 eV of the edge, that vertical distance falls to zero.", "HSE06 puts the conduction bottom near k = (0, 0, 0.33), so the electrons' masses may differ from these.", "The gap of these bands, 1.06 eV, is well under HSE06's, 3.26, so their edges may be other states than the real ones, or have other shapes."], "on_the_method": {"known_error": "We have no test on bands as narrow as its holes', whose masses depend strongly on the functional, and whose real carriers often hop as small polarons."}}, "run_times": {"this_property": ["r²SCAN single point with band energies, 3 runs (14 atoms, 32 k-points): from 9 s (bands at 1 k-point) to 23 s (bands at 40 k-points) on 4 vCPUs (Intel Xeon), summing to 52 s.", "r²SCAN single point with band energies, 4 runs (14 atoms, 32 k-points): from 15 s to 23 s (both of those: bands at 320 k-points) on 16 vCPUs (Intel Xeon), summing to 81 s.", "BoltzTraP2, band interpolation and Boltzmann transport (14 atoms, 16 bands, 525 irreducible k-points): 18 s on 4 vCPUs (AMD EPYC).", "Together these used 26 vCPU-minutes."]}}